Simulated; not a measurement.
{"formula": "AsO2", "space_group": "C2/c", "property": "effective masses", "method": {"name": "r²SCAN without spin–orbit coupling or phonons, as the bare bands' conductivity masses, averaged over each edge's carriers at 300 K", "program": "The DFT code and BoltzTraP2 26.3.1", "known_error": "In our tests against HSE06 with spin–orbit coupling, r²SCAN's mean masses were 8% off for the electrons of 12 semiconductors and 13% off for the holes of nine, which were mostly too light."}, "notes": ["A carrier's mass is the harmonic mean over directions.", "The distance to the next band is the least at one k-point, among the states within 0.1 eV of the edge.", "Coordinates of k are in the reciprocal axes of the conventional cell.", "The remaining notes are on the crystal's structure and ground state.", "The gap in r²SCAN is typically 20 to 30% too narrow, by our tests."], "structure": {"cell": {"a": 11.399, "b": 4.487, "c": 5.03, "beta": 103.14}, "sites": [["As", "4c", 0.25, 0.25, 0], ["As", "4e", 0, 0.1949, 0.25], ["O", "8f", 0.0933, 0.0933, 0.9597], ["O", "8f", 0.1955, 0.4477, 0.6786]], "relaxed_in": "r²SCAN", "starting_structure": "a calculated one from the Open Quantum Materials Database"}, "values": {"electron_mass_mₑ": 1.0, "electron_masses_by_direction_mₑ": {"at 23° from [10−1]": 0.78, "along b": 0.91, "at 20° from [101]": 2.0}, "electron_density_of_states_mass_mₑ": 1.7, "effective_density_of_conduction_states_at_300_K_per_cm3": 5.4e+19, "conduction_bottom_at": "near k = (0.25, 0, 0.08)", "distance_to_the_next_conduction_band_eV": 1.93, "hole_mass_mₑ": 2.1, "hole_masses_by_direction_mₑ": {"at 22° from [10−1]": 1.4, "along b": 2.4, "at 21° from [101]": 3.4}, "hole_density_of_states_mass_mₑ": 3.2, "effective_density_of_valence_states_at_300_K_per_cm3": 1.4e+20, "valence_top_at": "near k = (0, 0.15, 0)", "distance_to_the_next_valence_band_eV": 0.01}, "ground_state": {"method": "r²SCAN", "program": "dft", "energy_above_hull_meV_per_atom": 96, "magnetic_order": "none"}, "notes_on_the_results": {"notes": ["The remaining notes are on the crystal's structure and ground state.", "The crystal lies 96 meV per atom above another structure of this formula, a measured one (COD 9007637) in space group Pnma, whose strongest bonds, judged by their lengths, form layers."]}, "run_times": {"this_property": ["r²SCAN single point with band energies, 2 runs (12 atoms, 75 k-points): 10 s (bands at 2 k-points) and 22 s (bands at 119 k-points) on 4 vCPUs (Intel Xeon).", "r²SCAN single point with band energies, 4 runs (12 atoms, 75 k-points): from 5 s (bands at 320 k-points) to 30 s (bands at 279 k-points) on 16 vCPUs, summing to 63 s.", "BoltzTraP2, band interpolation and Boltzmann transport (12 atoms, 3 bands, 618 irreducible k-points): 11 s on 4 vCPUs (AMD EPYC).", "Together these used 20 vCPU-minutes."]}}